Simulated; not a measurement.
{"formula": "Cs2NbTe3", "space_group": "Cmcm", "property": "electric field gradients and quadrupole couplings", "method": {"name": "r²SCAN+rVV10", "program": "dft", "known_error": "In our tests on 74 crystals, none a known magnet or with a U, 83 quadrupole couplings lay typically 10% from the measured ones, but small ones can be far off, and in four salts with nearly degenerate d orbitals Fe's Mössbauer splittings were mostly 1.6 to 3 times too large."}, "notes": ["The gradients are for atoms at rest. Vzz is the tensor's principal value of largest size. A coupling is the size of eQVzz/h, for the isotope's tabulated quadrupole moment Q (Stone, IAEA, INDC(NDS)-0833, 2021). A site's number counts its element's sites in the structure's order.", "Spin–orbit coupling is left out, which can move the gradients at and beside Te. In our tests it moved some heavy elements' by next to nothing, and Bi's in Bi₂Se₃ by over half.", "The gradients are those of the magnetic state, whose order, uneven filling of the orbitals or slight distortion can give a site a gradient or an asymmetry that the structure's symmetry forbids. Where it makes a site's atoms differ, the largest is given. An NQR line leaves out the hyperfine field of that order, which would split it.", "The remaining notes are on the crystal's structure and ground state.", "Without a U, the gap in r²SCAN+rVV10 of a compound with moments on an open d shell can be several times too narrow.", "r²SCAN+rVV10 can choose the wrong magnetic order, or give one to a crystal that really has none."], "caution": "The crystal's structure or ground state is in some doubt; see the notes after the results.", "structure": {"cell": {"a": 13.179, "b": 10.24, "c": 7.593}, "sites": [["Cs", "8g", 0.1543, 0.1746, 0.25], ["Nb", "4c", 0, 0.5915, 0.25], ["Te", "4c", 0, 0.8476, 0.25], ["Te", "8e", 0.362, 0, 0]], "relaxed_in": "r²SCAN+rVV10", "starting_structure": "a calculated one from the Open Quantum Materials Database"}, "values": {"sites": {"Cs": {"Vzz_1e21_V_per_m2": 6.2, "asymmetry": 0.73, "isotope": "133Cs", "quadrupole_coupling_size_MHz": 0.515, "highest_NQR_line_MHz": 0.104}, "Nb": {"Vzz_1e21_V_per_m2": 11.1, "asymmetry": 0.0, "Vzz_axis": "along b (towards a neighbouring Te)", "isotope": "93Nb", "quadrupole_coupling_size_MHz": 85.7, "highest_NQR_line_MHz": 14.3}, "Te1": {"Vzz_1e21_V_per_m2": -2.94, "asymmetry": 0.27}, "Te2": {"Vzz_1e21_V_per_m2": 8.9, "asymmetry": 0.62}}}, "ground_state": {"method": "r²SCAN+rVV10", "program": "dft", "energy_above_hull_meV_per_atom": 57, "magnetic_order": "ferromagnetic", "kind_of_order_is_decided_in_this_method": false}, "notes_on_the_results": {"notes": ["By Löwdin's projections, Nb's d orbitals hold 4.09 electrons, and dxy + dx²−y² − (dxz + dyz)/2 − dz² is +0.41, with z along the axis of Vzz. These counts move charge from anions to cations, so they compare only between sites with like neighbours, and to about 0.03 electron. A positive imbalance makes Vzz more positive, but uneven p orbitals, which aren't counted, often outweigh it.", "The remaining notes are on the crystal's structure and ground state.", "The magnetic order is undecided, since the lowest states are too close to rank with confidence."]}, "run_times": {"this_property": ["r²SCAN+rVV10 single point with electric field gradients (12 atoms, 96 k-points, spin-polarised): 36 s on 16 vCPUs (Intel Xeon).", "r²SCAN+rVV10 single point (12 atoms, 96 k-points, spin-polarised): 36 s on 16 vCPUs (AMD EPYC).", "Together these used 19 vCPU-minutes."]}}